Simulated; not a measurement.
{"material": "amorphous Hf₀.₇Si₀.₃O₂ on 4H-SiC", "family": "amorphous insulators on GaN and silicon carbide", "design": {"channel": "4H-SiC", "host": "Hf", "guest": "Si", "share": 0.3, "nitrogen": 0}, "what": "one cell of amorphous Hf₀.₇Si₀.₃O₂", "formula": "Hf24O68Si10", "method": "Quenched from the melt with the learned potential PET-MAD, which also gave the vibrations, and relaxed with its cell in r²SCAN (our DFT code). The gap with vibrations is from one snapshot, so its difference from the gap at rest is noisy. A gap is at Γ. It passes over one filled level for every 20 anions, and up to as many empty ones that are spread over fewer than ten atoms. The optical permittivity is from r²SCAN in VASP.", "check_against_measurements": {"summary": "Barriers for holes were compared with 18 photoemission values from three groups, mostly of simple oxides on GaN. A change of insulator within one group's values was 0.63 eV off, against 1.03 eV for predicting no change, but among the metal oxides alone it was hardly better than predicting no change. Barriers for electrons failed the same check (1.6 eV off, no better than no change), and oxynitrides, the interface's own dipole and the other properties are unchecked.", "properties": {"barrier for holes": {"bar": "missed, with an error in a change of 0.63 eV, where 0.5 was allowed and predicting no change gives 1.03", "least_change_taken_as_resolved": "0.65 eV"}}, "failed": {"barrier for electrons": "an error in a change of 1.63 eV, against a bar of 0.50 and 1.60 for predicting no change"}}, "known_limit": "Against 12 measured cases on GaN and SiC, ten of this method's conduction edges were within about 0.8 eV, as often high as low. MgO's was about 3 eV too low, and that of an oxide of Al and Ti 1.5 eV too high. So a change in the barrier for electrons between insulators was no better than predicting none.", "caveats": ["By our own rule, a cell is partly crystallised if its cations' strongest Bragg peak is over half a perfect crystal's. Glassy ones have 0.15 to 0.4 of it, and some lie between.", "The hybrid's gaps of these glasses can miss those of real films by about 2 eV either way. Silica's is 9.9 eV against a measured 8.9 (Afanas'ev and Stesmans, 2000), and MgO's barriers on GaN are 2.3 eV for holes and 0.1 for electrons, against a measured 1.2 and 2.8 (Supardan and colleagues, 2019)."], "quench_ps": 14.1, "partly_crystallised": false, "density_g_cm3": 6.469, "optical_permittivity_zz": 3.303, "gap_ev": {"r2scan": 4.989, "hse06": 6.072, "dielectric_dependent_pbe0": 7.329, "dielectric_dependent_pbe0_with_vibrations": 7.135}, "cations": {"Hf": {"anions_around": 5.875, "median_bond_angstrom": 2.081}, "Si": {"anions_around": 4.0, "median_bond_angstrom": 1.624}}, "largest_force_left_ev_angstrom": 0.035, "structure_from_learned_potential": {"lattice_angstrom": [[11.314, 0.0, 0.0], [0.0, 11.314, 0.0], [0.0, 0.0, 11.314]], "sites_fractional": [["Hf", 0.8775, 0.3926, 0.2653], ["O", 0.9014, 0.1257, 0.0391], ["Hf", 0.9685, 0.7157, 0.5842], ["O", 0.3971, 0.7454, 0.2525], ["Si", 0.1, 0.929, 0.6713], ["O", 0.7675, 0.2515, 0.8947], ["O", 0.3257, 0.8891, 0.063], ["Hf", 0.8451, 0.9795, 0.5011], ["O", 0.5254, 0.84, 0.8623], ["O", 0.4348, 0.3137, 0.1497], ["O", 0.5598, 0.9021, 0.2268], ["Hf", 0.3821, 0.9301, 0.2269], ["O", 0.0962, 0.0246, 0.076], ["O", 0.1105, 0.9814, 0.8021], ["O", 0.3405, 0.5587, 0.5386], ["Hf", 0.0321, 0.0898, 0.9181], ["Si", 0.4734, 0.1919, 0.0815], ["Hf", 0.5657, 0.7029, 0.2343], ["Hf", 0.3734, 0.7526, 0.9491], ["Hf", 0.3996, 0.4083, 0.6099], ["O", 0.8632, 0.7978, 0.4584], ["O", 0.388, 0.2801, 0.4998], ["O", 0.4312, 0.0522, 0.6618], ["O", 0.4776, 0.3369, 0.7504], ["O", 0.1378, 0.7887, 0.6648], ["O", 0.4398, 0.2093, 0.9436], ["O", 0.5252, 0.5205, 0.2174], ["O", 0.709, 0.4742, 0.3599], ["O", 0.8818, 0.0652, 0.8228], ["Hf", 0.9227, 0.7438, 0.2948], ["O", 0.1758, 0.7696, 0.9472], ["Si", 0.8593, 0.6538, 0.8776], ["Si", 0.6975, 0.9266, 0.2663], ["Hf", 0.4012, 0.2215, 0.3356], ["O", 0.5592, 0.5135, 0.5904], ["O", 0.2132, 0.877, 0.2696], ["O", 0.3272, 0.7868, 0.4698], ["Hf", 0.1889, 0.3885, 0.8966], ["Hf", 0.7666, 0.1551, 0.7373], ["O", 0.4014, 0.1031, 0.1699], ["Hf", 0.727, 0.477, 0.5386], ["O", 0.9291, 0.6681, 0.0025], ["O", 0.3538, 0.6221, 0.0546], ["Hf", 0.0277, 0.5475, 0.0926], ["O", 0.0165, 0.3389, 0.6427], ["O", 0.1882, 0.9942, 0.58], ["O", 0.2667, 0.5267, 0.2947], ["O", 0.8156, 0.5173, 0.8663], ["Si", 0.9007, 0.2941, 0.5712], ["Hf", 0.3515, 0.9556, 0.5393], ["O", 0.2497, 0.3002, 0.2963], ["O", 0.7759, 0.3302, 0.6443], ["O", 0.083, 0.5697, 0.6407], ["O", 0.9649, 0.9072, 0.6233], ["O", 0.6999, 0.9728, 0.3993], ["Si", 0.1772, 0.4159, 0.3373], ["O", 0.7124, 0.3822, 0.1645], ["O", 0.1585, 0.413, 0.4786], ["O", 0.6104, 0.1617, 0.0895], ["Hf", 0.1452, 0.6724, 0.8008], ["Hf", 0.7352, 0.0828, 0.9988], ["O", 0.7054, 0.9117, 0.9967], ["O", 0.5571, 0.306, 0.3362], ["O", 0.8325, 0.5991, 0.58], ["O", 0.0654, 0.7025, 0.4211], ["O", 0.7416, 0.787, 0.2489], ["O", 0.7729, 0.0185, 0.1859], ["O", 0.0552, 0.4393, 0.2703], ["Hf", 0.3474, 0.471, 0.1292], ["O", 0.2303, 0.4033, 0.7055], ["Hf", 0.1375, 0.8515, 0.1035], ["Hf", 0.759, 0.3985, 0.9795], ["O", 0.3593, 0.4175, 0.9373], ["Hf", 0.467, 0.6782, 0.5397], ["O", 0.9736, 0.8694, 0.1826], ["Hf", 0.2273, 0.7068, 0.3405], ["O", 0.9213, 0.2279, 0.2579], ["O", 0.1816, 0.4345, 0.0748], ["O", 0.0882, 0.529, 0.8955], ["Si", 0.6143, 0.4155, 0.2653], ["O", 0.1093, 0.2395, 0.8933], ["O", 0.635, 0.081, 0.8393], ["Si", 0.4746, 0.3417, 0.8908], ["O", 0.7071, 0.0129, 0.6362], ["O", 0.116, 0.6849, 0.1855], ["O", 0.3845, 0.0409, 0.3867], ["O", 0.7339, 0.7268, 0.8689], ["O", 0.8861, 0.1524, 0.579], ["O", 0.5838, 0.4063, 0.9528], ["O", 0.4885, 0.8366, 0.6172], ["Hf", 0.9487, 0.0631, 0.2054], ["O", 0.881, 0.3725, 0.4546], ["O", 0.9157, 0.4115, 0.077], ["Hf", 0.5609, 0.9636, 0.7252], ["O", 0.9528, 0.0156, 0.3746], ["O", 0.3215, 0.6699, 0.8019], ["O", 0.5726, 0.6847, 0.4077], ["Si", 0.6394, 0.7987, 0.9476], ["O", 0.5636, 0.7239, 0.0442], ["O", 0.9489, 0.7033, 0.7749], ["Si", 0.1197, 0.4355, 0.6138], ["O", 0.8971, 0.5853, 0.2311]]}, "structure_after_r2scan": {"lattice_angstrom": [[11.249, -0.144, 0.133], [-0.144, 11.396, -0.044], [0.133, -0.044, 11.322]], "sites_fractional": [["Hf", 0.8761, 0.3916, 0.2655], ["O", 0.9047, 0.1265, 0.041], ["Hf", 0.9695, 0.7162, 0.5839], ["O", 0.395, 0.7476, 0.2484], ["Si", 0.1027, 0.9295, 0.6719], ["O", 0.7739, 0.2494, 0.8963], ["O", 0.3302, 0.8867, 0.0622], ["Hf", 0.8475, 0.9772, 0.5028], ["O", 0.5288, 0.8362, 0.8617], ["O", 0.4374, 0.3135, 0.1474], ["O", 0.5614, 0.9026, 0.2285], ["Hf", 0.3846, 0.9327, 0.2255], ["O", 0.0987, 0.025, 0.074], ["O", 0.111, 0.9811, 0.8031], ["O", 0.3371, 0.5557, 0.5433], ["Hf", 0.0342, 0.0903, 0.9189], ["Si", 0.476, 0.1923, 0.08], ["Hf", 0.5628, 0.703, 0.2333], ["Hf", 0.3753, 0.7479, 0.9509], ["Hf", 0.3967, 0.4077, 0.6097], ["O", 0.8632, 0.7977, 0.4607], ["O", 0.3788, 0.2817, 0.4973], ["O", 0.4365, 0.0524, 0.6602], ["O", 0.4718, 0.3356, 0.7482], ["O", 0.1405, 0.7914, 0.6654], ["O", 0.4429, 0.2057, 0.9424], ["O", 0.5245, 0.5207, 0.2196], ["O", 0.7066, 0.4741, 0.3633], ["O", 0.8814, 0.0638, 0.8274], ["Hf", 0.9218, 0.7426, 0.2959], ["O", 0.1782, 0.7685, 0.9472], ["Si", 0.8604, 0.6523, 0.8788], ["Si", 0.6989, 0.9246, 0.2684], ["Hf", 0.396, 0.2227, 0.3345], ["O", 0.5571, 0.5143, 0.5894], ["O", 0.2138, 0.8798, 0.2685], ["O", 0.3271, 0.7857, 0.4686], ["Hf", 0.1872, 0.3916, 0.8962], ["Hf", 0.7698, 0.1522, 0.7404], ["O", 0.3992, 0.1031, 0.1666], ["Hf", 0.7252, 0.4733, 0.5415], ["O", 0.9284, 0.6688, 0.0034], ["O", 0.3562, 0.616, 0.0536], ["Hf", 0.0276, 0.5505, 0.0905], ["O", 0.0089, 0.3461, 0.6445], ["O", 0.1937, 0.9959, 0.581], ["O", 0.2644, 0.5314, 0.2943], ["O", 0.8177, 0.5155, 0.868], ["Si", 0.8965, 0.2948, 0.5716], ["Hf", 0.3564, 0.9553, 0.5382], ["O", 0.2497, 0.308, 0.2907], ["O", 0.7701, 0.3268, 0.646], ["O", 0.0851, 0.5734, 0.6388], ["O", 0.9682, 0.9073, 0.6226], ["O", 0.7031, 0.9691, 0.402], ["Si", 0.1747, 0.4195, 0.337], ["O", 0.7103, 0.3851, 0.1646], ["O", 0.154, 0.4123, 0.4779], ["O", 0.6129, 0.1618, 0.0891], ["Hf", 0.1476, 0.6739, 0.7987], ["Hf", 0.7387, 0.0806, 0.999], ["O", 0.7096, 0.9099, 0.994], ["O", 0.5525, 0.3075, 0.3359], ["O", 0.8334, 0.596, 0.5786], ["O", 0.0637, 0.7034, 0.4201], ["O", 0.741, 0.7864, 0.2498], ["O", 0.7745, 0.0169, 0.1865], ["O", 0.0528, 0.4413, 0.2722], ["Hf", 0.3459, 0.4664, 0.1292], ["O", 0.2256, 0.4063, 0.7052], ["Hf", 0.1392, 0.8547, 0.1029], ["Hf", 0.7607, 0.3957, 0.9803], ["O", 0.3587, 0.4102, 0.9391], ["Hf", 0.4623, 0.6782, 0.5428], ["O", 0.9749, 0.8712, 0.1876], ["Hf", 0.227, 0.7104, 0.3367], ["O", 0.9194, 0.2294, 0.2545], ["O", 0.1787, 0.4375, 0.0737], ["O", 0.089, 0.5316, 0.8953], ["Si", 0.6123, 0.4182, 0.267], ["O", 0.1086, 0.2416, 0.8917], ["O", 0.6352, 0.0792, 0.8423], ["Si", 0.4745, 0.3377, 0.8886], ["O", 0.7102, 0.0085, 0.6388], ["O", 0.1146, 0.6886, 0.1843], ["O", 0.3862, 0.0419, 0.3853], ["O", 0.7351, 0.722, 0.8689], ["O", 0.8876, 0.1535, 0.5809], ["O", 0.5861, 0.4024, 0.9474], ["O", 0.4858, 0.8373, 0.6183], ["Hf", 0.9503, 0.0647, 0.2058], ["O", 0.8755, 0.3689, 0.4544], ["O", 0.9167, 0.4123, 0.077], ["Hf", 0.5601, 0.963, 0.7263], ["O", 0.9545, 0.0225, 0.3757], ["O", 0.3248, 0.6683, 0.8005], ["O", 0.5642, 0.6863, 0.4059], ["Si", 0.6415, 0.797, 0.9457], ["O", 0.5636, 0.7239, 0.044], ["O", 0.951, 0.703, 0.7754], ["Si", 0.1175, 0.4392, 0.6138], ["O", 0.8964, 0.5845, 0.2325]]}, "run_times": ["r²SCAN and HSE06 on the channel's crystal in our DFT code (8 atoms): 8 s on 16 vCPUs (Intel Xeon).", "melt, quench and vibrations of the glass with PET-MAD, 6 runs (102 atoms): 1,969 to 2,621 s each on 4 vCPUs (AMD EPYC).", "r²SCAN relaxation of the glass in our DFT code, 6 runs (102 atoms): 174 to 953 s each on 16 vCPUs (AMD EPYC, Intel Xeon).", "levels of the glass in our DFT code, once with HSE06 and twice with dielectric-dependent PBE0, 6 runs (102 atoms): 341 to 704 s each on 16 vCPUs (AMD EPYC, Intel Xeon).", "melt and quench of the insulator on the channel with PET-MAD, 10 runs (279 atoms): 894 to 1,581 s each on 16 vCPUs (AMD EPYC, Intel Xeon).", "r²SCAN relaxation of the stack in our DFT code, 10 runs (375 atoms): 176 to 565 s each on 16 vCPUs (AMD EPYC, Intel Xeon)."]}